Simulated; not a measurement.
{"formula": "Sr6MnO8", "space_group": "Fm-3m", "property": "magnetocrystalline anisotropy and orbital moments", "method": {"name": "r²SCAN with spin–orbit coupling, in the projected form, by second variation", "program": "dft", "known_error": "On insulators with first-row d³ or high-spin d⁵ ions in our tests, it missed the measured anisotropy by up to 0.35 meV per magnetic atom. On eight of those in the DFT code, second variation missed by up to 0.13 meV, which was half of that crystal's measured value, and gave the wrong sign for one with a tiny anisotropy. r²SCAN has no unique form for spins that can tilt. On 60 random magnets with small cells, in the DFT code but with older PAW data and coarser k-meshes, the spin–orbit part in its multicollinear form, which we trust less, differed from the projected form's by a median of 21%, and had the other sign for 6. In the projected form, second variation came within 10% of self-consistent runs for 56 of the 58 of those that had both."}, "notes": ["Spin–orbit coupling is added to the collinear state by second variation. In r²SCAN the spin moments within atomic spheres are Mn ±2.69 μB. This calculation leaves out the U, so its moments and gap differ from the ground state's. Without spin–orbit coupling, and on a rough k-mesh, the gap is about 2.3 eV.", "The anisotropy is for 0 K, and includes the dipolar energy. We haven't tested the orbital moments against measurements.", "The remaining notes are on the crystal's structure and ground state.", "In our tests on oxides, the gap in r²SCAN with a U missed measured ones by 0.5 eV on average, and was about as often too wide as too narrow.", "r²SCAN+U can choose the wrong magnetic order, or give one to a crystal that really has none."], "caution": "Some of these results are doubtful; see the notes after them.", "structure": {"cell": {"a": 9.996}, "sites": [["Sr", "24d", 0, 0.25, 0.25], ["Mn", "4a", 0, 0, 0], ["O", "8c", 0.25, 0.25, 0.25], ["O", "24e", 0.201, 0, 0]], "relaxed_in": "r²SCAN+U (U = 1.7 eV on Mn)", "starting_structure": "a guess, made by putting other elements into another crystal's structure, and relaxing or resizing it with learned potentials"}, "values": {"anisotropy_constant_MJ_per_m3": -0.0024, "anisotropy_energy_meV_per_magnetic_atom": -0.0038, "easy_plane_at_right_angles_to": "c", "direction_is_clear_of_the_known_error": false, "orbital_moments_μB": {"spins along c": {"Mn": -0.017}, "spins along a": {"Mn": -0.017}}}, "ground_state": {"method": "r²SCAN+U", "program": "dft", "energy_above_hull_meV_per_atom": 98, "magnetic_order": "antiferromagnetic"}, "notes_on_the_results": {"notes": ["In the calculated order, spins are opposed in 2/3 of the Mn–Mn pairs at 7.07 Å and in none at 10.00 Å. The real crystal's pattern can be another.", "The spins come out lying in the plane at right angles to c. Along c they cost 0.0038 meV per magnetic atom more, so K = −0.0024 MJ/m³. K is less than semilocal functionals usually miss by in an insulator, so which direction is easier isn't settled. The order has less symmetry than the crystal, and this is for the domain whose spins are reversed by the shortest step along [011] and kept by that along [110].", "In meV per magnetic atom, the energy along a less that along c is made of +0.0026 from spin–orbit coupling in second variation and −0.0063 from the dipolar fields between the atoms (without a sample's shape). Half the change in each element's spin–orbit energy is Sr +0.0018, Mn +0.0012, O −0.0004. That splits what two elements cause together equally between them, and would add up to the first part if second order were exact.", "Orbital moments are means over a site's atoms, projected on orthogonalised (Löwdin) atomic orbitals, in second variation, and positive where parallel to the atom's spin.", "The dipolar part is summed over the spin density of the run without spin–orbit coupling. It leaves out each atom's field on itself, taking an atom to be all the points that lie nearest to it.", "In its projected form, r²SCAN sees the spin density only along the direction that is being tested, so a tilt of the spins away from that direction has no exchange field.", "The finest k-mesh has 256 points, with a smearing of 0.05 eV. The directions are compared by their free energies at that smearing. The PAW data and the cutoff, of 594 eV, are the defaults of the DFT code.", "The remaining notes are on the crystal's structure and ground state.", "The spins lie 7.1 Å or more apart and hardly couple, so they would be paramagnetic at all but the lowest temperatures."]}, "run_times": {"this_property": ["r²SCAN single point (30 atoms, 32 k-points, spin-polarised): 15 s on 8 vCPUs (Intel Xeon).", "NumPy and SciPy, dipolar sum over the spin density: 13 s on 8 vCPUs (Intel Xeon).", "r²SCAN single point with force-theorem magnetic anisotropy, continued from the converged state, 2 runs (30 atoms, 32 k-points, spin-polarised): 53 s and 2.5 min (256-point k-mesh for the non-self-consistent bands) on 8 vCPUs (Intel Xeon).", "Together these used 31 vCPU-minutes."]}}